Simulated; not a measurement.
{"property": "how strain changes a hop's barrier", "host": "zinc-blende CdTe", "formula": "CdTe", "defect": "an interstitial H", "symbol": "H_i", "method": "Plane-wave PAW DFT, in a supercell of 256 sites with one k-point away from Γ, Gaussian smearing of 0.01 eV and no symmetry, at 0 K and without vibrations, dispersion or spin–orbit coupling. The starts are the lowest form and the highest saddle of the lowest path for long-range travel that a search with elastic bands had found in r²SCAN, without strain and with an older build. r²SCAN relaxed the atoms to 0.005 eV/Å without strain, and to 0.01 at each strain of the series. The saddle, to twice those forces, came from a minimum-mode search that tested its curvature and order once but not its ends, and was mostly followed by relaxations across that mode and our own Newton steps along it. HSE06 and PBEsol each moved the atoms again, without strain. Each method has its own lattice and elastic constants, and its cutoff's middle is 570 eV in r²SCAN, 510 eV in HSE06 and 510 eV in PBEsol. Each relaxed cell was searched for lower electronic states. A strained one starts from the unstrained structure and magnetic order, so another form may come lower under strain. Dipoles come from the stress less the perfect supercell's, averaged over the defect's own symmetry. Charged formation energies have Kumagai and Oba's correction, with r²SCAN's static permittivity and its slope in the strain. Their dipoles take the band edge's own slope, in place of the program's estimated offset. A barrier is a plain difference of energies.", "known_error": "This kind missed its check against measurements. The main methods missed five measured migration volumes, all small, by 93% of their mean size on average. Only one was in a host with a gap, germanium, where r²SCAN has the right sign but over twice the size. No saddle's anisotropy was checked. A migration volume can depend on the supercell's size, mostly in oxides and Ge. In r²SCAN a larger supercell changed 13 of 77 migration volumes by over 10% and 0.5 Å³, with a median of 19% among those. Ten of them were among the 32 in oxides, and two among the five in Ge.", "definitions": "Strain and stress are positive in tension. The conventional cell's a lies along x and its b in the plane of x and y, and tensors are listed as xx, yy, zz, yz, xz and xy. The elastic dipole is minus the formation energy's slope in the strain, with the atoms' chemical potentials fixed. The relaxation volume is that energy's slope in the pressure, where 1 Å³ is 6.24 meV/GPa. It's the crystal's change of volume at a fixed number of sites. An atom's listed neighbours are only its nearest, and may leave out bonds that are over about a tenth longer. A charged defect's values depend on where its electrons go, and have the Fermi level tied to the valence band's top unless they name the conduction band. Where a strain splits either edge, dipoles and slopes take its mean. The barrier is the saddle's energy over the lowest form's, which needn't lie beside it, and leaves out the defect's formation. The migration dipole is the saddle's less the mean over the lowest form's orientations, and a positive migration volume means that pressure raises the barrier. Under biaxial strain the crystal is a film on the named plane with a free face, and under uniaxial stress a bar along the named direction with free sides, both by linear elasticity. Slopes are for the printed orientation under each equivalent plane or direction. The series takes at each sign the one that lowers the energy most, as if the defect could turn, and does so for the form and the saddle separately, so it gives the easiest copy of this hop, which needn't be enough for long-range travel. The barrier's slopes hold only while a strain splits the lowest form's orientations by less than kT.", "notes": ["In r²SCAN's lowest form at the charge +1, the H that has 1 Te at 1.67 Å also has 1 Cd at 2.34 Å, at the bond's other end.", "This charge needn't be the stable one at a given Fermi level."], "host_crystal": {"space_group": "F-43m", "a_b_c_Å": {"r²SCAN": [6.557, 6.557, 6.557], "HSE06": [6.564, 6.564, 6.564], "PBEsol": [6.49, 6.49, 6.49]}, "volume_per_atom_Å3": {"r²SCAN": 35.25, "HSE06": 35.35, "PBEsol": 34.17}, "bulk_modulus_GPa": {"r²SCAN": 40, "HSE06": 40, "PBEsol": 41}, "elastic_constants_in_r²SCAN_GPa": {"C11": 52, "C12": 35, "C44": 20}, "band_gap_eV": {"r²SCAN": 1.17, "HSE06": 1.5, "PBEsol": 0.65}, "gap_under_pressure_meV_per_GPa": {"r²SCAN": 79.6, "HSE06": 86.0, "PBEsol": 70.5}}, "lowest_form": {"charge": 1, "net_spin_μB": 0, "structure_in_r²SCAN": {"point_group_within_0.04_Å": "3m", "in_words": "One H lies between the sites, with 1 Te at 1.67 Å. The host's other largest moves are Cd by 0.74 Å and Te by 0.43 Å.", "nearest_atoms_Å": ["H 0.00 0.00 0.00", "Te -0.97 -0.96 -0.97", "Cd 1.35 1.35 1.35"]}, "Bader_charges_and_volumes_in_r²SCAN": "H -0.24 e and 9.9 Å³; the perfect host's Cd +0.62 e and 24.9 Å³; the perfect host's Te -0.62 e and 45.6 Å³", "elastic_dipole_eV": {"r²SCAN": [5.4, 5.4, 5.4, 0.3, 0.3, 0.3], "HSE06": [5.5, 5.5, 5.5, 0.5, 0.5, 0.5], "PBEsol": [5.3, 5.3, 5.3, 0.3, 0.3, 0.3]}, "relaxation_volume_Å3": {"r²SCAN": 21.3, "HSE06": 22.4, "PBEsol": 20.6}, "relaxation_volume_with_the_Fermi_level_at_the_conduction_band_Å3": {"r²SCAN": 34.0, "HSE06": 36.2, "PBEsol": 31.9}}, "saddle": {"charge": 1, "net_spin_μB": 0, "structure_in_r²SCAN": {"point_group_within_0.04_Å": "mm2", "in_words": "One H lies between the sites, with 2 Te at 2.04 Å and 1 Cd at 2.30 Å. The host's other largest moves are Cd by 0.60 Å.", "nearest_atoms_Å": ["H 0.00 0.00 0.00", "Te 1.45 -1.45 -0.04", "Te -1.45 1.45 -0.04", "Cd 0.00 0.00 -2.30"]}, "Bader_charges_and_volumes_in_r²SCAN": "H -0.05 e and 6.6 Å³", "elastic_dipole_eV": {"r²SCAN": [1.8, 1.8, 3.9, 0.0, 0.0, 2.6], "HSE06": [1.8, 1.8, 4.2, 0.0, 0.0, 2.6], "PBEsol": [1.9, 1.9, 3.9, 0.0, 0.0, 2.4]}, "relaxation_volume_Å3": {"r²SCAN": 9.9, "HSE06": 10.7, "PBEsol": 9.8}, "relaxation_volume_with_the_Fermi_level_at_the_conduction_band_Å3": {"r²SCAN": 22.7, "HSE06": 24.5, "PBEsol": 21.1}}, "hop": {"largest_moves_between_its_ends": "H by (1.8, -1.9, 0.0) Å and Cd by (-0.9, 0.8, 0.0) Å", "barrier_eV": {"r²SCAN": 0.55, "HSE06": 0.64, "PBEsol": 0.4}, "migration_dipole_eV": {"r²SCAN": [-3.6, -3.6, -1.4, 0.0, 0.0, 2.6], "HSE06": [-3.7, -3.7, -1.3, 0.0, 0.0, 2.6], "PBEsol": [-3.4, -3.4, -1.4, 0.0, 0.0, 2.4]}, "migration_volume_Å3": {"r²SCAN": -11.3, "HSE06": -11.7, "PBEsol": -10.8}, "slopes_of_the_barrier": {"meV_per_%_of_biaxial_strain": {"(0 0 1)": {"r²SCAN": 52, "HSE06": 56, "PBEsol": 49}, "(0 1 0), (1 0 0)": {"r²SCAN": 2, "HSE06": 2, "PBEsol": 2}}, "meV_per_%_of_strain_under_uniaxial_stress": {"[1 1 0], [1 0 -1], [0 1 1], [0 1 -1], [1 0 1]": {"r²SCAN": 1, "HSE06": 1, "PBEsol": 1}, "[1 -1 0]": {"r²SCAN": 52, "HSE06": 54, "PBEsol": 49}}}, "classical_rates_with_an_assumed_prefactor_of_1e13_per_s": {"at_400_°C": {"log10_of_hops_per_s": {"r²SCAN": 8.9, "HSE06": 8.2, "PBEsol": 10.0}, "factor_at_1_GPa_of_pressure": {"r²SCAN": 3.4, "HSE06": 3.5, "PBEsol": 3.2}, "range_of_the_methods_in_decades": 1.8}}}, "agreement_of_the_methods": "Each of the defect's volumes and slopes has 3 methods. Of the 7 that aren't close to zero, they agree on every sign, and their range is a median 9% of the largest size. With r²SCAN in a supercell of 304 sites with its own shape and k-point, the migration volume is -11.4 Å³ against -11.3, which differs by 0% of the host's volume per atom. Its dipole's components change by up to 0.0 eV and its principal values by 0.0, of at most 6.1. The barrier there is 0.55 eV again.", "series_in_r²SCAN": {"hydrostatic_pressure": {"volume_change_%": [-1.5, 0.0, 1.5], "pressure_GPa": [0.63, 0.0, -0.58], "lowest_form": {"mean_distance_from_H_to_its_1_nearest_Te_Å": [1.673, 1.674, 1.674]}, "saddle": {"mean_distance_from_H_to_its_2_nearest_Te_Å": [2.038, 2.045, 2.051]}, "barrier_eV": [0.503, 0.547, 0.589]}, "biaxial_strain_on_(0 0 1)_unless_another_is_named": {"strain_%": [-2.0, -1.0, 0.0, 1.0, 2.0], "stress_GPa": [-0.84, -0.41, 0.0, 0.38, 0.75], "volume_change_per_unit_strain": 0.65, "lowest_form": {"mean_distance_from_H_to_its_1_nearest_Te_Å": [1.675, 1.674, 1.674, 1.674, 1.674]}, "saddle": {"plane": ["(0 0 1)", "(0 0 1)", null, "(0 1 0)", "(0 1 0)"], "mean_distance_from_H_to_its_2_nearest_Te_Å": [2.029, 2.036, 2.045, 2.044, 2.045]}, "barrier_eV": [0.452, 0.497, 0.547, 0.551, 0.557]}, "uniaxial_stress_along_[1 1 0]_unless_another_is_named": {"strain_%": [-1.0, 0.0, 1.0], "stress_GPa": [-0.4, 0.0, 0.39], "volume_change_per_unit_strain": 0.33, "lowest_form": {"direction": ["[1 -1 0]", null, "[1 1 0]"], "mean_distance_from_H_to_its_1_nearest_Te_Å": [1.674, 1.674, 1.674]}, "saddle": {"direction": ["[1 -1 0]", null, "[1 1 0]"], "mean_distance_from_H_to_its_2_nearest_Te_Å": [2.036, 2.045, 2.047]}, "barrier_eV": [0.498, 0.547, 0.553]}}, "run_times": ["r²SCAN relaxation and search for lower states of the perfect supercell, in the DFT code, 2 runs (256 to 304 atoms): 602 to 4,391 s each on 32 vCPUs (AMD EPYC, Intel Xeon).", "r²SCAN relaxation and search for lower states, in the DFT code, 2 runs (257 to 305 atoms): 1,742 to 2,358 s each on 32 vCPUs (Intel Xeon).", "r²SCAN relaxations and searches for lower states under strain of the perfect supercell, in the DFT code, 5 runs (256 atoms): 1,583 to 3,331 s each on 32 vCPUs (AMD EPYC, Intel Xeon).", "r²SCAN relaxations and searches for lower states under strain, in the DFT code, in which at least one calculation stopped for want of memory (257 atoms): 1,204 s on 32 vCPUs (Intel Xeon).", "r²SCAN relaxations and searches for lower states under strain, in the DFT code (257 atoms): 4,765 s on 32 vCPUs (AMD EPYC).", "r²SCAN saddle search and search for lower states, in the DFT code, 2 runs (257 to 305 atoms): 3,323 to 3,757 s each on 32 vCPUs (Intel Xeon).", "r²SCAN saddle searches and searches for lower states under strain, in the DFT code, in which at least one calculation stopped for want of memory (257 atoms): 5,079 s on 32 vCPUs (Intel Xeon).", "r²SCAN saddle searches and searches for lower states under strain, in the DFT code (257 atoms): 5,680 s on 32 vCPUs (Intel Xeon).", "HSE06 relaxation and search for lower states of the perfect supercell, in the DFT code (256 atoms): 231 s on one H200.", "HSE06 relaxation and search for lower states, in the DFT code (257 atoms): 317 s on one H100.", "HSE06 saddle search and search for lower states, in the DFT code (257 atoms): 281 s on one H100.", "PBEsol relaxation and search for lower states of the perfect supercell, in the DFT code (256 atoms): 862 s on 32 vCPUs (Intel Xeon).", "PBEsol relaxation and search for lower states, in the DFT code (257 atoms): 1,083 s on 32 vCPUs (Intel Xeon).", "PBEsol saddle search and search for lower states, in the DFT code (257 atoms): 476 s on 32 vCPUs (AMD EPYC).", "r²SCAN relaxation and search for lower states of the perfect supercell, in the DFT code, in which at least one calculation stopped for want of memory (304 atoms): 1,217 s on 32 vCPUs (Intel Xeon).", "r²SCAN relaxation and search for lower states, in the DFT code, in which at least one calculation stopped for want of memory (305 atoms): 1,531 s on 32 vCPUs (AMD EPYC 9755).", "r²SCAN saddle search and search for lower states, in the DFT code, in which at least one calculation stopped for want of memory (305 atoms): 1,802 s on 32 vCPUs (AMD EPYC 9755)."]}